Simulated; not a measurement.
{"formula": "CaHgSn", "space_group": "P6_3/mmc", "property": "Mössbauer parameters", "of": {"nucleus": "119Sn"}, "method": {"name": "r²SCAN", "program": "dft", "known_error": "In our tests its isomer shifts missed 27 measured ones by 0.12 mm/s on average, and its splittings were typically a quarter off, and too large for tin(II)."}, "notes": ["The parameters are for atoms at rest. Velocities are for the γ ray of 23.87 keV. The splitting has the sign of eQVzz, for the excited level's tabulated quadrupole moment Q of −132 mb (Stone, IAEA, INDC(NDS)-0833, 2021).", "The isomer shift is against CaSnO₃ or SnO₂, from the density at the nucleus by a straight line that is fitted to the measured shifts of 27 sites. How well it ranks similar crystals hasn't been tested.", "Spin–orbit coupling is left out, which can move the gradients at and beside Hg and Sn. In our tests it moved some heavy elements' by next to nothing, and Bi's in Bi₂Se₃ by over half.", "The remaining notes are on the crystal's structure and ground state.", "A real form can lie above another if it is made at high pressure or temperature. DFT can also misrank two forms, as r²SCAN puts rutile above anatase, and hcp Co above bcc."], "values": {"sites": {"Sn": {"isomer_shift_mm_per_s": 1.84, "quadrupole_splitting_mm_per_s": 1.19, "Vzz_1e21_V_per_m2": -14.3, "asymmetry": 0, "Vzz_axis": "along c"}}}, "structure": {"cell": {"a": 4.793, "c": 8.299}, "sites": [["Ca", "2a", 0, 0, 0], ["Hg", "2c", "1/3", "2/3", 0.25], ["Sn", "2d", "1/3", "2/3", 0.75]], "relaxed_in": "r²SCAN", "starting_structure": "a calculated one from the Materials Project"}, "ground_state": {"method": "r²SCAN", "program": "dft", "energy_above_hull_meV_per_atom": 75, "magnetic_order": "none"}, "notes_on_the_results": {"notes": ["By Löwdin's projections, Sn's valence shell holds 1.57 s and 3.72 p electrons, of which the p orbital along the axis of Vzz holds 1.38 electrons, and the two across it 1.17 each on average. These counts move charge from anions to cations, so they compare only between sites with like neighbours, and to about 0.03 electron. In our tests such counts followed large changes of a gradient, but not always those of about 10%. In a few test crystals an s electron was worth about +3.6 mm/s of shift, and a p electron −0.4.", "The remaining notes are on the crystal's structure and ground state.", "The crystal lies 75 meV per atom above another structure of this formula, one from the Materials Project in space group P6_3mc."]}, "run_times": {"this_property": ["r²SCAN single point with electric field gradients (6 atoms, 2,890 k-points): 8 s on 16 vCPUs (AMD EPYC).", "r²SCAN single point with electric field gradients (6 atoms, 1,352 k-points): 16 s on 4 vCPUs (AMD EPYC).", "r²SCAN single point (6 atoms, 600 k-points): 12 s on 4 vCPUs (AMD EPYC).", "Together these used 4.0 vCPU-minutes."]}}